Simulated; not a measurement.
{"material": "amorphous Hf₆₀Ba₃₅Sc₅ oxide", "nominal_atomic_percent": {"Ba": 13.33, "Hf": 22.86, "O": 61.9, "Sc": 1.9}, "how_its_cells_were_made": "The learned potential PET-MAD-S 1.6 cooled 6 melts of about 101 atoms (starting temperature 4500 K) at 99 K/ps, with its pressure corrected to DFT's, to 45% of their starting temperature, and then to 300 K in a few ps. VASP, in r²SCAN+rVV10 without spin, then relaxed each glass's atoms and volume at 0 K. Springs kept the hot anions from pairing. So fast a quench leaves more disorder than a real glass has, and the composition may really crystallise or unmix.", "cell": "Number 5 of 6. One cell's values scatter about the glass's.", "atoms_in_the_cell": {"Ba": 13, "Hf": 23, "O": 62, "Sc": 2}, "structure": {"method": "A learned potential's quench, last relaxed in r²SCAN+rVV10 by our DFT code.", "cubic_cell_side_angstrom": 11.657, "positions_angstrom": {"Ba": [[3.1, 4.89, 0.32], [11.58, 10.54, 7.18], [4.9, 4.16, 3.83], [6.02, 9.92, 6.85], [6.8, 11.19, 10.03], [4.25, 11.56, 1.04], [2.91, 11.02, 9.0], [3.55, 6.87, 6.81], [7.49, 3.26, 0.16], [0.15, 5.26, 2.6], [8.58, 5.82, 5.69], [2.17, 8.59, 11.34], [9.44, 7.85, 1.69]], "Hf": [[6.02, 7.88, 4.09], [10.49, 2.13, 5.73], [0.43, 10.26, 3.05], [0.36, 2.93, 10.56], [6.57, 0.88, 3.99], [1.05, 3.28, 7.68], [8.61, 11.5, 1.41], [1.55, 2.34, 3.96], [9.71, 1.21, 9.31], [3.98, 2.66, 9.45], [0.07, 1.0, 1.05], [2.66, 7.84, 3.01], [9.16, 2.98, 3.1], [7.44, 1.89, 7.03], [8.56, 7.28, 9.78], [5.91, 6.68, 1.11], [5.37, 8.05, 9.85], [0.45, 6.37, 8.45], [9.01, 10.42, 4.65], [4.29, 1.58, 6.49], [6.32, 4.62, 8.74], [0.2, 7.78, 5.15], [10.6, 10.1, 10.74]], "O": [[9.89, 3.02, 10.28], [3.68, 11.33, 6.37], [2.02, 6.8, 1.52], [1.65, 5.12, 7.33], [7.49, 8.92, 4.98], [11.15, 2.95, 3.88], [7.27, 7.23, 11.36], [7.03, 0.62, 0.59], [2.58, 9.83, 2.53], [5.32, 3.89, 10.33], [0.76, 7.86, 7.09], [5.86, 0.71, 7.62], [4.59, 7.37, 2.56], [10.79, 6.24, 4.76], [4.35, 1.02, 10.35], [9.61, 10.82, 9.14], [9.41, 1.3, 7.28], [0.35, 8.26, 3.06], [4.35, 8.9, 4.8], [4.82, 0.08, 3.62], [0.05, 1.73, 8.84], [9.9, 6.41, 8.36], [2.29, 3.8, 2.93], [7.8, 3.95, 7.46], [0.11, 3.1, 0.86], [10.44, 0.19, 5.07], [5.04, 3.31, 7.75], [10.14, 8.05, 10.7], [1.34, 10.03, 4.88], [10.02, 10.23, 2.88], [5.57, 6.36, 8.51], [10.28, 9.08, 5.48], [7.24, 8.59, 9.02], [7.19, 7.34, 2.56], [6.0, 2.23, 5.46], [4.83, 9.69, 10.94], [1.17, 0.69, 2.81], [0.62, 9.97, 9.72], [3.34, 2.17, 4.83], [0.16, 10.5, 0.95], [7.78, 1.8, 9.15], [0.89, 2.19, 5.95], [5.64, 4.82, 1.42], [7.19, 2.39, 2.83], [2.24, 3.51, 9.92], [11.64, 4.51, 9.26], [8.79, 9.94, 0.26], [4.5, 6.95, 11.31], [1.33, 1.19, 11.25], [8.72, 2.89, 5.08], [10.21, 0.5, 11.29], [10.73, 3.7, 7.05], [1.63, 6.76, 9.86], [9.16, 4.68, 2.27], [5.88, 6.28, 5.14], [4.21, 8.79, 8.45], [7.64, 11.05, 3.11], [2.05, 6.91, 4.62], [8.01, 5.23, 9.78], [9.79, 1.43, 1.97], [2.81, 1.97, 7.85], [7.64, 0.14, 5.6]], "Sc": [[3.33, 10.58, 4.55], [9.6, 4.36, 8.71]]}}, "density": {"method": "The volume that VASP's r²SCAN+rVV10 gave after the learned potential's quench.", "known_error": "It was 4% from the measured density (root mean square) in 45 oxide glasses and dense films.", "g_per_cm3": 7.31}, "thermal_conductivity": {"method": "Calculated by the harmonic theory of Allen and Feldman, in r²SCAN+rVV10 without spin, by our plane-wave PAW DFT code. That relaxed the cell's atoms again at its volume, to 0.003 eV/Å, and found its force constants by perturbation theory, at 500 eV and Γ. They were interpolated to 4×4×4 wavevectors, with the long-ranged forces of the Born charges. A mode's diffusivity sums its couplings to the others by the heat flux, and we gave that sum's delta function a Gaussian's standard deviation of 0.93 meV, which is four spacings of the lower half of the modes. The modes have Bose–Einstein statistics, and the structure is frozen at every temperature. Anharmonicity, the long free paths of sound waves, any electrons' heat and a film's interfaces are left out.", "known_error": "It usually reads low, and it failed its check on films. For about 55 bulk oxide glasses at room temperature, it gave a median 0.8 of the measured value, and 0.65 to 1.1 for eight in ten. About a quarter of those were measured as diffusivities, which we multiplied by our own heat capacities. For 19 oxide and nitride films the median was 0.8 too, but that range was 0.5 to 1.6, and it predicted the changes between one laboratory's films no better than assuming none. In–Zn and In–Ga–Zn oxides read 0.45 to 0.75, and no oxide of Hf or Zr could be checked. Other temperatures are nearly unchecked, and the cold values can be much lower still, as Si₃N₄'s was at 100 K.", "at_300_k_w_per_m_k": 0.579, "along_x_y_and_z_at_300_k_w_per_m_k": [0.609, 0.53, 0.598], "by_temperature_w_per_m_k": {"100 K": 0.337, "150 K": 0.43, "200 K": 0.498, "250 K": 0.545, "300 K": 0.579, "400 K": 0.62, "500 K": 0.642, "600 K": 0.655}}, "dielectric_response": {"method": "Perturbation theory in r²SCAN+rVV10 by our DFT code, on a shifted 2×2×2 mesh, with the ions' part from the harmonic modes at Γ. One soft mode can dominate that part in a cell.", "known_error": "These weren't themselves checked against measurements. In 356 oxide cells both constants were a median 2% above those of a method in VASP, whose static constant erred by about 25% against measured oxides. That one was 1.6 to 1.8 times too high for five of nine films with much La or Zr, and only 0.4 to 0.6 of the four highest measured constants, those of Nb₂O₅, SrTa₂O₆, LaLuO₃ and a bismuth borate.", "electronic_dielectric_constant": 3.76, "static_dielectric_constant": 17.3, "mean_born_charges_e": {"Ba": 2.77, "Hf": 4.46, "O": -2.35, "Sc": 3.6}}, "run_times": ["r²SCAN+rVV10 relaxation, perturbation theory with a field and Allen–Feldman sums in our DFT code (100 atoms): 941 s on 16 vCPUs (AMD EPYC)."]}